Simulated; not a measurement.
{"formula": "KNa2TlCl6", "space_group": "R3", "property": "spin–orbit splittings at the band edges", "method": {"name": "r²SCAN with spin–orbit coupling", "program": "dft", "known_error": "In our tests on 11 semiconductors with no atom heavier than tellurium, r²SCAN's split-off energies were typically 5% under the measured ones (in Carrier and Wei, arXiv:cond-mat/0403409), while its gaps are usually too narrow, and its spin splittings have had only one test against measurement (Sakano et al., arXiv:1205.3005)."}, "notes": ["The bands, and so the gap, were made self-consistent with spin–orbit coupling, with no atom moved.", "Coordinates of k are in the reciprocal axes of the conventional cell.", "The remaining notes are on the crystal's structure and ground state.", "The gap of a halide in r²SCAN+rVV10 is typically 25 to 35% too narrow, by our tests."], "values": {"r²SCAN_gap_without_the_coupling_eV": 2.95, "r²SCAN_gap_with_the_coupling_eV": 2.93, "valence_top_at": "near k = (0, 0, 1.13)", "conduction_bottom_at": "Γ", "valence_spin_splitting_meV": 19, "valence_spin_splitting_coefficient_α_eV_Å": 0.09, "conduction_spin_splitting_meV": 0, "conduction_spin_splitting_coefficient_α_eV_Å": "under 0.05"}, "structure": {"cell": {"a": 7.011, "c": 19.037}, "sites": [["K", "3a", 0, 0, 0], ["Na", "3a", 0, 0, 0.1986], ["Na", "3a", 0, 0, 0.7131], ["Tl", "3a", 0, 0, 0.5194], ["Cl", "9b", 0.0233, 0.3447, 0.1142], ["Cl", "9b", 0.0722, 0.715, 0.274]], "relaxed_in": "r²SCAN+rVV10", "starting_structure": "a calculated one from the Alexandria database"}, "ground_state": {"method": "r²SCAN+rVV10", "program": "dft", "energy_above_hull_meV_per_atom": 25, "magnetic_order": "none"}, "notes_on_the_results": {"notes": ["Without the coupling, neither edge is a threefold level that lies clear of the other bands, so no split-off energy is given.", "Spins at the valence edge: the band's two branches lie 19 meV apart. The edge lies 0.124 Å⁻¹ from the zone-boundary point k = (0, 0, 1.5), where time reversal makes them meet, and 6.3 meV higher than the band there. Near that point they part by 2αk, with a linear coefficient α of 0.09 eV Å along [0 0 1] and next to nothing across it. The spins keep mostly to one axis, along [0 0 1]. Their component along it makes up 100% of their squared length, with each direction of k weighted by its splitting squared. Rashba's pattern makes up 0% of the spins' squared length, with the same weights.", "Spins at the conduction edge: the band's two branches lie within 1 meV of each other. Near Γ they have no splitting that is linear in k, or one with a coefficient under 0.05 eV Å. The fit gives about 0.008, which is too small to be resolved here."]}, "run_times": {"this_property": ["r²SCAN single point, 2 runs (10 atoms): 6 s (50 k-points) and 11 s (162 k-points) on 4 vCPUs (AMD EPYC).", "r²SCAN single point with band energies, 2 runs (10 atoms, 50 k-points): 8 s (bands at 32 k-points) and 11 s (bands at 41 k-points) on 4 vCPUs (AMD EPYC).", "r²SCAN+SOC single point with band energies (10 atoms, 50 k-points, with a search for the band edges over many further k-points): 20 s on 16 vCPUs (Intel Xeon).", "Together these used 7.7 vCPU-minutes."]}}